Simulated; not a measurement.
{"formula": "Pm5SmN6", "space_group": "C2/m", "property": "refractive index and optical absorption", "method": {"name": "r²SCAN by independent particles, moved to HSE06's gap, without excitons, local fields, phonons or spin–orbit coupling", "program": "our DFT code", "known_error": "We have no test with 4f electrons held in the core, and in our tests on 54 other crystals with direct gaps over 1.2 eV, it missed the refractive index measured below the gap by 3% on average."}, "notes": ["The onsets share the error of HSE06's gap. In our tests on six semiconductors with 4f electrons in the core, HSE06's gap was narrower than the measured one, mostly an edge of absorption, by 0.35 eV on average and by up to 0.6.", "Coordinates of k are in the reciprocal axes of the conventional cell.", "The remaining notes are on the crystal's structure and ground state.", "Pm and Sm are calculated as trivalent, with their 4f electrons held in the core, so those moments and levels are left out. Their PAW files are pslibrary's, regenerated with an added f projector that was set by agreement with VASP.", "Sm's empty 4f level may really lie below the conduction band, and narrow the gap."], "caution": "Some of these results are doubtful; see the notes after them.", "structure": {"cell": {"a": 6.239, "b": 10.805, "c": 6.238, "beta": 109.46}, "sites": [["Pm", "2a", 0, 0, 0], ["Pm", "4g", 0, 0.3336, 0], ["Pm", "4h", 0, 0.1667, 0.5], ["Sm", "2d", 0, 0.5, 0.5], ["N", "4i", 0.2512, 0, 0.7493], ["N", "8j", 0.249, 0.3341, 0.7492]], "relaxed_in": "r²SCAN", "starting_structure": "a calculated one from the Alexandria database"}, "values": {"refractive_index_at_long_wavelengths": 3.67, "electronic_permittivity": 13.5, "refractive_index_at_589_nm": 2.72, "birefringence_at_long_wavelengths": 0.001, "birefringence_at_589_nm": 0.004, "abbe_number": null, "onset_of_direct_absorption_at_1_per_μm_eV": 0.8, "onset_above_band_gap_eV": 0.18, "onset_of_direct_absorption_at_10_per_μm_eV": 0.83, "direct_absorption_at_589_nm_per_μm": 24, "efficiency_of_an_ideal_solar_cell_0.5_μm_thick_by_direct_absorption_percent": 17.3}, "ground_state": {"method": "r²SCAN", "program": "our DFT code", "energy_above_hull_meV_per_atom": 0, "magnetic_order_without_4f_moments": "none"}, "notes_on_the_results": {"notes": ["Every transition is moved up by 0.50 eV, which makes the least direct gap 0.80 eV, as in HSE06. The band gap in HSE06 is 0.62 eV, and without phonons nothing is absorbed between the two.", "The transition across r²SCAN's least direct gap, at the zone-boundary point k = (0.5, 0.5, −0.5), is allowed: its Kane energy 2|p|²/m is 2.61 eV, as a mean over polarisations. That is summed over the 2 transitions within about 0.03 eV of the lowest.", "Up to 8 eV, the mean ε₂, smoothed by 0.1 eV, has a peak of 11 at 1.0 eV.", "Light of 589 nm lies above the direct gap, so the index there is the real part of a complex one, which we haven't tested and which can change fast with the wavelength. The mean index doesn't rise from 656 nm to 486, where it is 2.80 and 2.60, so it has no Abbe number.", "Sunlight (AM1.5G) offers 61.5 mA/cm² above the band gap of 0.62 eV, of which a film 500 nm thick on a mirror, with no reflection at its front, absorbs 54.2 by direct transitions. With only the radiative loss of a perfect absorber with that gap, a film's efficiency would be 17.3%. That is as uncertain as the absorption near the edge.", "The shift exceeds the gap that it corrects, so the strength of the absorption near the edge is uncertain. The 4f electrons of Pm and Sm are held in the core, so every transition from or to them is missing, and the real crystal can absorb light below these onsets.", "The remaining notes are on the crystal's structure and ground state.", "In r²SCAN, a gap as narrow as this crystal's is often half the real one, or less."]}, "run_times": {"this_property": ["Our DFT code, HSE06 single point with band energies, 2 runs (12 atoms, 100 k-points): 3.1 min (bands at 2 k-points) and 6.9 min (bands at 8 k-points) on 16 vCPUs (Intel Xeon).", "Our DFT code, r²SCAN single point with independent-particle optics (12 atoms, 192 k-points, 48-point k-mesh for the optics, 119 bands, k·p interpolation between the k-points): 97 s on 4 vCPUs (Intel Xeon).", "Our DFT code, r²SCAN single point with independent-particle optics (12 atoms, 192 k-points, 1 k-point for the optics, 45 empty bands): 34 s on 4 vCPUs (Intel Xeon).", "Together these used 2.8 vCPU-hours."]}}